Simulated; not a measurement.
{"formula": "Cu4Zn3Al2", "space_group": "P-3m1", "property": "electric field gradients and quadrupole couplings", "method": {"name": "r²SCAN", "program": "dft", "known_error": "In our tests on 74 crystals, 83 quadrupole couplings of various elements lay typically 10% from the measured ones, and within 25% four times in five, though small ones can be far off."}, "caution": "Some of these results are doubtful; see the notes after them.", "values": {"sites": null}, "structure": {"cell": {"a": 4.149, "c": 7.718}, "sites": [["Cu", "2c", 0, 0, 0.3331], ["Cu", "2d", "1/3", "2/3", 0.1109], ["Zn", "1a", 0, 0, 0], ["Zn", "2d", "1/3", "2/3", 0.4352], ["Al", "2d", "1/3", "2/3", 0.7827]], "relaxed_in": "r²SCAN", "starting_structure": "a calculated one from the Alexandria database"}, "ground_state": {"method": "r²SCAN", "program": "dft", "energy_above_hull_meV_per_atom": 36, "magnetic_order": "none"}, "notes_on_the_results": {"notes": ["The gradients are for atoms at rest. Vzz is the tensor's principal value of largest size, in 10²¹ V/m², and η its asymmetry. C_Q is the size of eQVzz/h, for ⁶³Cu, which has spin 3/2 and Q = −220 mb (Stone, IAEA, INDC(NDS)-0833, 2021). A site's number counts its element's sites in the structure's order. None is given as a value, since a gradient at Cu didn't settle.", "At Cu1, Vzz = −1.05 along c (along its bonds to Cu and Zn) and η = 0, so ⁶³Cu has C_Q = 5.59 MHz and its NQR line at 2.80 MHz. A coarser mesh of k-points changes it by 8%.", "The gradient at Cu2 didn't settle, since its Vzz of about −0.18 changes by 0.06 on a coarser mesh of k-points.", "By Löwdin's projections, Cu1's d orbitals hold 9.78 electrons, and dxy + dx²−y² − (dxz + dyz)/2 − dz² is −0.02, with z along the axis of Vzz. These counts move charge from anions to cations, so they compare only between sites with like neighbours, and to about 0.03 electron. A positive imbalance makes Vzz more positive, but uneven p orbitals, which aren't counted, often outweigh it.", "Vzz at other sites: Zn1 +0.44, Zn2 +0.06, Al +0.53. Vzz at Zn2 is unsure, since it changes much with the k-points.", "At another element's site that isn't called unsure, a coarser mesh of k-points may change the gradient by up to a quarter, or by 0.04 × 10²¹ V/m² where it is small."]}, "run_times": {"this_property": ["r²SCAN single point with electric field gradients, 2 runs (9 atoms): 12 s (1,944 k-points) and 18 s (4,400 k-points) on 16 vCPUs (AMD EPYC).", "r²SCAN single point (9 atoms, 972 k-points): 31 s on 4 vCPUs (AMD EPYC).", "Together these used 10 vCPU-minutes."]}}